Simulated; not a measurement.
{"formula": "Cs2Li14Pb3O14", "space_group": "Immm", "property": "relaxed structure and formation energy", "method": {"name": "r²SCAN", "program": "dft", "known_error": "On oxides and halides in our tests, it missed measured formation enthalpies by 0.07 eV per atom and volumes by 1% on average. Its competing phases and elements may have used any of our builds. Put on one zero, their energies agreed within 0.13 meV per atom in nine of ten, but about one magnetic run in fifty ended in another state."}, "notes": ["A learned potential took the relaxation's first steps, and DFT finished it. No distortion of lower symmetry was looked for, except any that an order of spins or orbitals brings, so the crystal may be unstable against one.", "The values with spin–orbit coupling rest on a further run, with no atom moved. All the others leave it out. In our tests on four compounds of Pb, formation energies lay 0.12 eV per atom below measured enthalpies on average without the coupling, and 0.03 below with it.", "The hull is built from a list of measured and predicted phases of these elements, in the same method. Most of those were relaxed by a learned potential and then loosely by DFT, which in a few left the potential's cell as it was.", "Without spin–orbit coupling, which lowers free atoms of Tl, Pb, Bi and Po, the cohesive energy is too high.", "A label such as Li1 counts that element's sites, in the structure's order.", "The formation energy is relative to bcc Cs, bcc Li, fcc Pb and O₂ molecules.", "Our list of phases has no other structure of this formula, so none was compared.", "The gap in r²SCAN is typically 20 to 30% too narrow, by our tests."], "structure": {"cell": {"a": 7.323, "b": 7.994, "c": 12.95}, "sites": [["Cs", "4e", 0.2665, 0, 0], ["Li", "4g", 0, 0.3432, 0], ["Li", "8l", 0, 0.3543, 0.2683], ["Li", "16o", 0.2273, 0.3451, 0.1352], ["Pb", "2c", 0.5, 0.5, 0], ["Pb", "4i", 0, 0, 0.2298], ["O", "4f", 0.2056, 0.5, 0], ["O", "8l", 0, 0.1847, 0.3722], ["O", "8l", 0, 0.2208, 0.1318], ["O", "8m", 0.2908, 0, 0.2506]], "relaxed_in": "r²SCAN", "before_relaxation": {"source": "a calculated one from the Materials Cloud three-dimensional crystals database, as copied in the data set Massive Atomic Diversity", "space_group": "Immm", "cell": {"a": 7.324, "b": 8.004, "c": 12.936}, "sites": [["Cs", "4e", 0.2657, 0, 0], ["Li", "4g", 0, 0.3425, 0], ["Li", "8l", 0, 0.3542, 0.2686], ["Li", "16o", 0.2277, 0.3446, 0.1352], ["Pb", "2c", 0.5, 0.5, 0], ["Pb", "4i", 0, 0, 0.2293], ["O", "4f", 0.2044, 0.5, 0], ["O", "8l", 0, 0.1857, 0.3721], ["O", "8l", 0, 0.2206, 0.1307], ["O", "8m", 0.2923, 0, 0.2504]]}}, "values": {"formation_energy_eV_per_atom": -1.76, "energy_above_hull_meV_per_atom": 0, "cohesive_energy_eV_per_atom": 3.93, "band_gap_eV": 2.51, "gap_is_direct": false, "least_direct_gap_eV": 2.61, "density_g_per_cm3": 5.29, "volume_Å3_per_atom": 11.49, "magnetic_order": "none", "formation_energy_with_spin_orbit_eV_per_atom": -1.739, "band_gap_with_spin_orbit_eV": 2.53, "least_direct_gap_with_spin_orbit_eV": 2.63, "dimensions_of_bonding": 3, "is_polar": false, "nearest_neighbours_Å": {"Li–O": 1.91, "Pb–O": 2.15, "Cs–O": 3.14}, "neighbours": {"Cs": "10 O (4 at 3.14, 2 at 3.25 and 4 at 3.47 Å), 6 Li (4 at 3.28 and 2 at 3.37 Å) and 1 Cs at 3.42 Å [2 more O at 4.02 Å]", "Li1 and Li2": "4 O at 1.91 to 2.07 Å [LiO₄ tetrahedron, angles 100 to 121°]", "Li3": "4 O at 1.93 to 2.15 Å [LiO₄, with angles of 96 to 142°]", "Pb1": "6 O (2 at 2.16 and 4 at 2.22 Å) [PbO₆ octahedron, angles 83 to 97°]", "Pb2": "6 O (2 at 2.15, 2 at 2.17 and 2 at 2.36 Å) [PbO₆ octahedron, uneven bonds, angles 77 to 109°]", "O1": "6 Li (2 at 1.96 and 4 at 2.15 Å) and 1 Pb at 2.16 Å", "O2": "3 Li (1 at 1.91 and 2 at 2.01 Å), 2 Pb at 2.22 and 2.36 Å and 2 Cs at 3.47 Å", "O3": "4 Li (2 at 1.94, 1 at 1.97 and 1 at 2.07 Å), 1 Pb at 2.17 Å and 2 Cs at 3.14 Å", "O4": "4 Li (2 at 1.93 and 2 at 1.94 Å), 1 Pb at 2.15 Å and 1 Cs at 3.25 Å"}, "shortest_distances_of_other_pairs_Å": {"Li–Li": 2.33, "Li–Pb": 2.88, "Pb–Pb": 3.5, "Cs–Pb": 3.56}, "lowest_mixture_of_other_formulas": [{"formula": "Li8PbO6", "space_group": "R-3", "share_of_atoms": 0.682, "formation_energy_eV_per_atom": -1.846, "structure_is_from": "the Materials Project"}, {"formula": "Cs2PbO3", "space_group": "Cmcm", "share_of_atoms": 0.182, "formation_energy_eV_per_atom": -1.354, "structure_is_from": "the Materials Project"}, {"formula": "Li4PbO4", "space_group": "Cmcm", "share_of_atoms": 0.136, "formation_energy_eV_per_atom": -1.742, "structure_is_from": "the Materials Project"}], "energy_above_that_mixture_meV_per_atom": -18}, "notes_on_the_results": {"notes": ["Through its 4 O, Li1 shares edges with 5 Li, and corners with 6 Li (Li–O–Li 115 to 119°) and 4 Pb. Through its 4 O, Li2 shares edges with 3 Li and 1 Pb, and corners with 5 Li (Li–O–Li 93 to 122°) and 3 Pb. Through its 4 O, Li3 shares edges with 3 Li and 2 Pb, and corners with 7 Li (Li–O–Li 93 to 172°) and 1 Pb. Through its 6 O, Pb1 shares edges with 8 Li and 2 Pb, and corners with 8 Li. Through its 6 O, Pb2 shares edges with 6 Li and 1 Pb, and corners with 10 Li. That count leaves out Cs.", "The relaxed crystal is itself among the listed phases, one built by analogy with a form of Rb₂Li₁₄Pb₃O₁₄.", "No moments survive from a start with parallel spins.", "The band gap is indirect, from the zone-boundary point k = (0.5, 0.5, 0.5) to Γ. The least direct gap lies at Γ. Here k is in the reciprocal axes of the conventional cell."]}, "run_times": {"relaxation_and_ground_state": ["The learned potential PET-MAD, first guess at the structure, which DFT may not use (33 atoms): 9 s on 4 vCPUs (Intel Xeon).", "r²SCAN single point, 2 runs (33 atoms): 9 s (16 k-points) and 21 s (3×3×3 k-mesh, spin-polarised) on 4 vCPUs (AMD EPYC).", "r²SCAN single point (33 atoms, 5×5×5 k-mesh): 11 s on 16 vCPUs (AMD EPYC).", "r²SCAN relaxation (33 atoms, 3×3×3 k-mesh, 5 steps): 10 s on 16 vCPUs (AMD EPYC).", "r²SCAN single point with band energies (33 atoms, 32 k-points, bands at 46 k-points): 15 s on 16 vCPUs (AMD EPYC).", "r²SCAN single point with band energies (33 atoms, 32 k-points, bands at 9 k-points): 15 s on 4 vCPUs (AMD EPYC).", "r²SCAN+SOC single point with band energies (33 atoms, 16 k-points, bands at 11 k-points): 23 s on 16 vCPUs (AMD EPYC).", "Together these used 19 vCPU-minutes."]}}